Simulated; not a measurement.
{"material": "amorphous Y₀.₇Ga₀.₃O₁.₅ on InAs", "family": "amorphous insulators on silicon, germanium and other cubic channels", "design": {"channel": "InAs", "host": "Y", "guest": "Ga", "share": 0.3, "nitrogen": 0}, "what": "one periodic stack of amorphous Y₀.₇Ga₀.₃O₁.₅ and InAs(001), with two interfaces", "formula": "Ga18In48Y42As40O102", "method": "A stack is periodic, with two abrupt interfaces on InAs(001), and has no native oxide, interlayer, hydrogen or fixed charge. Both of the channel's faces end in In. The insulator has just enough extra anions to take the electrons of the faces' cut bonds. The insulator was melted and quenched between the faces by the learned potential PET-MAD, with every mass set to 25 u, under restraints that keep the channel whole, its back bonds free of anions, the anions apart and the film unpolarised. Then r²SCAN relaxed it for up to about eight steps at one k-point, with the channel's inner planes held, and lined up the two sides by the potentials at their atoms. The insulator's edges are medians over 6 cells of the glass alone, which PET-MAD quenched and r²SCAN relaxed. They are from PBE0 with 1/ε∞ of exact exchange, in one snapshot of PET-MAD's zero-point and 300 K vibrations. The channel's edges are HSE06's at r²SCAN's lattice, with the valence edge raised as spin–orbit coupling raises r²SCAN's. The code is our DFT code, but for the channel's lattice and spin–orbit shift and the glass's ε∞, which are VASP's.", "check_against_measurements": {"summary": "This method failed its check, against internal photoemission from one group on 12 channels and photoemission from seven groups on silicon. Between channels, a change in the insulator's conduction edge over the channel's valence edge was 0.68 eV off (root mean square), where 0.5 was allowed and predicting no change gives 0.70. A change of insulator was 0.69 eV off for electrons, against 0.64, and 0.87 for holes, against 0.92. Without silica, both were about twice as far off as predicting no change. Against internal photoemission, the conduction edges of insulators other than silica lay 0.5 eV too low on silicon, on average, and 0.5 eV too high on germanium. Barriers for holes were 0.7 eV too high on average, and Al₂O₃'s and HfO₂'s on silicon 0.9 to 2.3 eV too high. Nine of the alloy channels weren't compared, SiGe among them. The channel's gap, which the barrier for electrons subtracts, is unchecked, as are the density, the permittivity and the bonds.", "properties": {}}, "caveats": ["The potential feels no long-range field, and it sets where the ions near the interface end up, and so the interface's dipole. Melting eight pairs again in r²SCAN moved their mean barriers by up to 0.7 eV, and the standard errors leave that out.", "A stack has a gap if r²SCAN gives it over 0.3 eV at its one k-point. The others are averaged in, and the mean is unsound if they are the majority.", "By our own rule, a cell is partly crystallised if its cations' strongest Bragg peak is over half a perfect crystal's. Glassy ones have 0.15 to 0.4 of it, and some lie between.", "The hybrid's gaps of these glasses can miss those of real films by about 2 eV either way. Silica's is 9.9 eV against a measured 8.9 (Afanas'ev and Stesmans, 2000)."], "this_stack": {"electron_barrier_ev": 2.986, "hole_barrier_ev": 2.311, "r2scan_gap_at_one_k_point_ev": 1.233}, "mean_of_all_stacks": {"electron_barrier_ev": 2.841, "hole_barrier_ev": 2.455, "percent_with_a_gap": 100.0}, "partly_crystallised": false, "strongest_bragg_peak_of_the_cations": 0.193, "mean_atom_of_the_channel_faces": {"bonds_to_insulator_anions": 2.188, "bonds_to_insulator_cations": 0.188, "bonds_along_the_face": 0.0, "share_with_under_four_bonds": 0.0}, "largest_force_left_ev_angstrom": 0.367, "quench_ps": 13.8, "structure_from_learned_potential": {"lattice_angstrom": [[12.219, 0.0, 0.0], [0.0, 12.219, 0.0], [0.0, 0.0, 33.624]], "sites_fractional": [["In", 0.0083, 0.0466, 0.4827], ["In", 0.2448, 0.2395, 0.4663], ["In", 0.0116, 0.5067, 0.4455], ["In", 0.1998, 0.7578, 0.4676], ["In", 0.53, 0.0476, 0.4513], ["In", 0.7584, 0.2863, 0.4497], ["In", 0.5042, 0.5493, 0.4465], ["In", 0.7295, 0.7348, 0.4361], ["As", 0.1443, 0.3704, 0.412], ["As", 0.3688, 0.1336, 0.4118], ["As", 0.1105, 0.9009, 0.4182], ["As", 0.3483, 0.6526, 0.4127], ["As", 0.617, 0.3948, 0.4065], ["As", 0.884, 0.1322, 0.418], ["As", 0.6181, 0.892, 0.4042], ["As", 0.8804, 0.6254, 0.4007], ["In", 0.0055, 0.2505, 0.3666], ["In", 0.2481, 0.9973, 0.3665], ["In", 0.0114, 0.7667, 0.3645], ["In", 0.2555, 0.5043, 0.3643], ["In", 0.4986, 0.2532, 0.3639], ["In", 0.7616, 0.0094, 0.3645], ["In", 0.4939, 0.7533, 0.3635], ["In", 0.75, 0.4993, 0.3596], ["As", 0.125, 0.125, 0.318], ["As", 0.375, 0.375, 0.318], ["As", 0.125, 0.625, 0.318], ["As", 0.375, 0.875, 0.318], ["As", 0.625, 0.125, 0.318], ["As", 0.875, 0.375, 0.318], ["As", 0.625, 0.625, 0.318], ["As", 0.875, 0.875, 0.318], ["In", 0.0, 0.0, 0.2725], ["In", 0.25, 0.25, 0.2725], ["In", 0.0, 0.5, 0.2725], ["In", 0.25, 0.75, 0.2725], ["In", 0.5, 0.0, 0.2725], ["In", 0.75, 0.25, 0.2725], ["In", 0.5, 0.5, 0.2725], ["In", 0.75, 0.75, 0.2725], ["As", 0.125, 0.375, 0.2271], ["As", 0.375, 0.125, 0.2271], ["As", 0.125, 0.875, 0.2271], ["As", 0.375, 0.625, 0.2271], ["As", 0.625, 0.375, 0.2271], ["As", 0.875, 0.125, 0.2271], ["As", 0.625, 0.875, 0.2271], ["As", 0.875, 0.625, 0.2271], ["In", 0.0, 0.25, 0.1817], ["In", 0.25, 0.0, 0.1817], ["In", 0.0, 0.75, 0.1817], ["In", 0.25, 0.5, 0.1817], ["In", 0.5, 0.25, 0.1817], ["In", 0.75, 0.0, 0.1817], ["In", 0.5, 0.75, 0.1817], ["In", 0.75, 0.5, 0.1817], ["As", 0.125, 0.125, 0.1363], ["As", 0.375, 0.375, 0.1363], ["As", 0.125, 0.625, 0.1363], ["As", 0.375, 0.875, 0.1363], ["As", 0.625, 0.125, 0.1363], ["As", 0.875, 0.375, 0.1363], ["As", 0.625, 0.625, 0.1363], ["As", 0.875, 0.875, 0.1363], ["In", 0.0028, 0.9954, 0.0898], ["In", 0.2577, 0.2422, 0.0911], ["In", 0.0013, 0.4994, 0.0928], ["In", 0.2472, 0.7546, 0.0914], ["In", 0.5089, 0.9934, 0.0885], ["In", 0.7523, 0.2445, 0.09], ["In", 0.5047, 0.4995, 0.0902], ["In", 0.7499, 0.7492, 0.0909], ["As", 0.1242, 0.3695, 0.0491], ["As", 0.3785, 0.1196, 0.0415], ["As", 0.129, 0.8731, 0.0401], ["As", 0.3753, 0.6325, 0.048], ["As", 0.6384, 0.3782, 0.0435], ["As", 0.8728, 0.1106, 0.0432], ["As", 0.6498, 0.8829, 0.0425], ["As", 0.8769, 0.6179, 0.0469], ["In", 0.0009, 0.2425, 0.0046], ["In", 0.2306, 0.0218, 0.9945], ["In", 0.9959, 0.7403, 0.0003], ["In", 0.2606, 0.4843, 0.0095], ["In", 0.4918, 0.27, 0.0025], ["In", 0.8102, 0.9752, 0.9836], ["In", 0.512, 0.7561, 0.0071], ["In", 0.786, 0.4782, 0.9967], ["O", 0.6239, 0.2022, 0.5716], ["O", 0.2815, 0.2034, 0.873], ["O", 0.4232, 0.0615, 0.6694], ["O", 0.8233, 0.8309, 0.739], ["O", 0.5945, 0.4948, 0.8272], ["O", 0.9825, 0.9441, 0.6907], ["Y", 0.032, 0.5739, 0.8199], ["Y", 0.6286, 0.8403, 0.5168], ["Y", 0.0385, 0.2396, 0.5653], ["O", 0.7761, 0.3429, 0.8159], ["O", 0.1366, 0.1079, 0.792], ["Ga", 0.5901, 0.9306, 0.9345], ["O", 0.6304, 0.4776, 0.5689], ["O", 0.0347, 0.1743, 0.629], ["O", 0.9226, 0.6182, 0.6412], ["O", 0.459, 0.6902, 0.8997], ["O", 0.3146, 0.2109, 0.7648], ["Y", 0.5396, 0.7894, 0.6141], ["Ga", 0.3245, 0.9624, 0.6476], ["O", 0.3695, 0.4421, 0.6589], ["O", 0.6715, 0.0412, 0.9535], ["Y", 0.8895, 0.7867, 0.6743], ["O", 0.6069, 0.6714, 0.4753], ["O", 0.7372, 0.9598, 0.5445], ["O", 0.1283, 0.1598, 0.5032], ["Y", 0.9922, 0.8127, 0.7685], ["O", 0.3527, 0.7487, 0.7341], ["Ga", 0.3068, 0.5207, 0.7861], ["O", 0.2528, 0.55, 0.9501], ["O", 0.3537, 0.8083, 0.6483], ["Y", 0.6829, 0.2589, 0.7026], ["O", 0.5604, 0.3004, 0.7536], ["O", 0.4251, 0.8207, 0.5673], ["O", 0.7909, 0.6371, 0.7072], ["Y", 0.8823, 0.3179, 0.7596], ["O", 0.7154, 0.7402, 0.6399], ["Y", 0.1067, 0.5347, 0.7206], ["O", 0.1855, 0.6099, 0.7733], ["O", 0.5141, 0.6222, 0.6411], ["Y", 0.2699, 0.7741, 0.795], ["Ga", 0.8651, 0.259, 0.8485], ["Y", 0.2039, 0.457, 0.6314], ["Y", 0.2334, 0.3923, 0.8775], ["O", 0.0694, 0.644, 0.478], ["O", 0.5997, 0.897, 0.7141], ["O", 0.7995, 0.5395, 0.9401], ["O", 0.5603, 0.6211, 0.9695], ["Y", 0.7392, 0.4735, 0.8655], ["O", 0.1645, 0.601, 0.5938], ["Ga", 0.9001, 0.0113, 0.8888], ["Y", 0.5042, 0.1572, 0.6145], ["Y", 0.7562, 0.0001, 0.7454], ["O", 0.201, 0.9764, 0.68], ["O", 0.6387, 0.7061, 0.5601], ["Ga", 0.8851, 0.955, 0.5572], ["Ga", 0.3215, 0.2646, 0.5615], ["O", 0.2237, 0.3954, 0.7254], ["O", 0.7517, 0.4243, 0.7333], ["O", 0.0964, 0.3194, 0.9106], ["O", 0.0421, 0.2143, 0.7228], ["Y", 0.5343, 0.4414, 0.625], ["O", 0.231, 0.4141, 0.8146], ["O", 0.8983, 0.4001, 0.47], ["O", 0.8792, 0.0812, 0.9359], ["O", 0.0279, 0.7137, 0.7135], ["O", 0.0116, 0.4449, 0.7676], ["O", 0.2699, 0.9198, 0.8452], ["Y", 0.358, 0.8658, 0.9056], ["O", 0.4088, 0.3998, 0.8935], ["Y", 0.5506, 0.3339, 0.531], ["O", 0.1199, 0.1462, 0.9774], ["O", 0.4954, 0.9589, 0.5017], ["O", 0.9797, 0.9034, 0.517], ["Y", 0.9308, 0.7276, 0.5084], ["Ga", 0.5975, 0.6954, 0.924], ["O", 0.6865, 0.8135, 0.932], ["Y", 0.3914, 0.6009, 0.691], ["O", 0.9468, 0.996, 0.7776], ["O", 0.7661, 0.179, 0.7581], ["Y", 0.5375, 0.6626, 0.8382], ["O", 0.7931, 0.5665, 0.5234], ["O", 0.682, 0.6449, 0.8821], ["O", 0.7088, 0.5037, 0.6464], ["O", 0.3945, 0.402, 0.9854], ["O", 0.1217, 0.5384, 0.8808], ["O", 0.842, 0.3297, 0.8956], ["O", 0.9157, 0.9213, 0.6076], ["O", 0.4694, 0.8659, 0.9599], ["Y", 0.1912, 0.789, 0.6945], ["O", 0.6397, 0.2361, 0.8718], ["Y", 0.3507, 0.9629, 0.541], ["Ga", 0.783, 0.6917, 0.7587], ["Ga", 0.9977, 0.0929, 0.8155], ["O", 0.1004, 0.7919, 0.6316], ["O", 0.8855, 0.83, 0.9678], ["Ga", 0.0345, 0.6676, 0.6084], ["O", 0.564, 0.6231, 0.7167], ["O", 0.197, 0.3211, 0.5831], ["O", 0.5621, 0.967, 0.6222], ["O", 0.7846, 0.8039, 0.4875], ["O", 0.9009, 0.5517, 0.8682], ["O", 0.3742, 0.6295, 0.8158], ["Ga", 0.6326, 0.5795, 0.5246], ["Y", 0.3914, 0.3184, 0.72], ["O", 0.236, 0.822, 0.5227], ["O", 0.444, 0.3317, 0.5846], ["O", 0.0475, 0.416, 0.6664], ["O", 0.217, 0.609, 0.6765], ["Y", 0.7757, 0.6131, 0.5926], ["O", 0.8441, 0.1076, 0.8505], ["Y", 0.2552, 0.7673, 0.5896], ["O", 0.733, 0.3205, 0.5113], ["O", 0.902, 0.6633, 0.7894], ["Ga", 0.0044, 0.2647, 0.6718], ["O", 0.6514, 0.0125, 0.7985], ["O", 0.4764, 0.1155, 0.8312], ["Y", 0.3002, 0.0991, 0.8179], ["O", 0.8601, 0.2988, 0.685], ["O", 0.204, 0.7687, 0.9107], ["Y", 0.8445, 0.714, 0.9137], ["O", 0.5431, 0.2882, 0.6632], ["O", 0.3692, 0.1235, 0.5725], ["Y", 0.0646, 0.9824, 0.6319], ["Y", 0.4695, 0.2321, 0.8898], ["Ga", 0.1528, 0.6334, 0.9218], ["O", 0.5196, 0.9519, 0.8861], ["O", 0.9182, 0.1069, 0.5398], ["Y", 0.8578, 0.4816, 0.6798], ["Ga", 0.5663, 0.9961, 0.6758], ["Y", 0.734, 0.1362, 0.5316], ["O", 0.9007, 0.3567, 0.9764], ["O", 0.2414, 0.9525, 0.5992], ["O", 0.1603, 0.8738, 0.7544], ["O", 0.9191, 0.8637, 0.8826], ["O", 0.4154, 0.4847, 0.7487], ["O", 0.6784, 0.0859, 0.6912], ["Y", 0.1049, 0.8682, 0.8707], ["O", 0.5213, 0.4912, 0.5025], ["O", 0.9848, 0.2479, 0.8147], ["Y", 0.0941, 0.0356, 0.7306], ["O", 0.934, 0.3742, 0.5604], ["O", 0.0164, 0.6411, 0.947], ["O", 0.6386, 0.1579, 0.4758], ["Y", 0.6384, 0.2015, 0.8046], ["O", 0.3595, 0.2854, 0.5085], ["Ga", 0.8449, 0.4214, 0.5213], ["Y", 0.6009, 0.4831, 0.7631], ["Y", 0.5241, 0.7816, 0.7496], ["Y", 0.4269, 0.5227, 0.9384], ["Y", 0.7277, 0.2022, 0.9269], ["Y", 0.1433, 0.1477, 0.9129], ["Y", 0.9667, 0.4498, 0.9205], ["Ga", 0.6584, 0.6331, 0.6739], ["O", 0.0474, 0.0474, 0.8686], ["O", 0.5575, 0.2435, 0.9468], ["O", 0.2522, 0.9996, 0.9331], ["O", 0.9326, 0.6942, 0.5693], ["O", 0.0923, 0.7551, 0.8236], ["O", 0.6506, 0.6833, 0.7845], ["Ga", 0.5379, 0.9714, 0.8308], ["O", 0.4772, 0.8423, 0.8106], ["Y", 0.1519, 0.2948, 0.771]]}, "structure_after_r2scan": {"lattice_angstrom": [[12.219, 0.0, 0.0], [0.0, 12.219, 0.0], [0.0, 0.0, 33.624]], "sites_fractional": [["In", 0.0052, 0.0383, 0.4822], ["In", 0.2415, 0.2318, 0.466], ["In", 0.0067, 0.4995, 0.4452], ["In", 0.1946, 0.7502, 0.4677], ["In", 0.5266, 0.0382, 0.4511], ["In", 0.7527, 0.2791, 0.4488], ["In", 0.4994, 0.5444, 0.4466], ["In", 0.7265, 0.7292, 0.4371], ["As", 0.143, 0.3667, 0.4119], ["As", 0.3669, 0.1288, 0.4114], ["As", 0.1088, 0.8965, 0.4177], ["As", 0.3461, 0.6505, 0.4122], ["As", 0.6132, 0.3917, 0.4064], ["As", 0.8826, 0.128, 0.4176], ["As", 0.6186, 0.887, 0.4039], ["As", 0.8778, 0.6223, 0.401], ["In", 0.003, 0.2485, 0.367], ["In", 0.2461, 0.9945, 0.3665], ["In", 0.0085, 0.7635, 0.3649], ["In", 0.2537, 0.5022, 0.3645], ["In", 0.4961, 0.2503, 0.3642], ["In", 0.7609, 0.0078, 0.365], ["In", 0.4927, 0.7512, 0.3636], ["In", 0.7475, 0.4968, 0.3601], ["As", 0.125, 0.125, 0.318], ["As", 0.375, 0.375, 0.318], ["As", 0.125, 0.625, 0.318], ["As", 0.375, 0.875, 0.318], ["As", 0.625, 0.125, 0.318], ["As", 0.875, 0.375, 0.318], ["As", 0.625, 0.625, 0.318], ["As", 0.875, 0.875, 0.318], ["In", 0.0, 0.0, 0.2725], ["In", 0.25, 0.25, 0.2725], ["In", 0.0, 0.5, 0.2725], ["In", 0.25, 0.75, 0.2725], ["In", 0.5, 0.0, 0.2725], ["In", 0.75, 0.25, 0.2725], ["In", 0.5, 0.5, 0.2725], ["In", 0.75, 0.75, 0.2725], ["As", 0.125, 0.375, 0.2271], ["As", 0.375, 0.125, 0.2271], ["As", 0.125, 0.875, 0.2271], ["As", 0.375, 0.625, 0.2271], ["As", 0.625, 0.375, 0.2271], ["As", 0.875, 0.125, 0.2271], ["As", 0.625, 0.875, 0.2271], ["As", 0.875, 0.625, 0.2271], ["In", 0.0, 0.25, 0.1817], ["In", 0.25, 0.0, 0.1817], ["In", 0.0, 0.75, 0.1817], ["In", 0.25, 0.5, 0.1817], ["In", 0.5, 0.25, 0.1817], ["In", 0.75, 0.0, 0.1817], ["In", 0.5, 0.75, 0.1817], ["In", 0.75, 0.5, 0.1817], ["As", 0.125, 0.125, 0.1363], ["As", 0.375, 0.375, 0.1363], ["As", 0.125, 0.625, 0.1363], ["As", 0.375, 0.875, 0.1363], ["As", 0.625, 0.125, 0.1363], ["As", 0.875, 0.375, 0.1363], ["As", 0.625, 0.625, 0.1363], ["As", 0.875, 0.875, 0.1363], ["In", 0.0031, 0.9944, 0.0888], ["In", 0.2598, 0.2398, 0.0908], ["In", 0.0025, 0.4976, 0.0924], ["In", 0.248, 0.7531, 0.091], ["In", 0.5098, 0.9915, 0.088], ["In", 0.7535, 0.2436, 0.0893], ["In", 0.5062, 0.4976, 0.0897], ["In", 0.7509, 0.7485, 0.0902], ["As", 0.1223, 0.3625, 0.0496], ["As", 0.3788, 0.1158, 0.0408], ["As", 0.1283, 0.8691, 0.0391], ["As", 0.3736, 0.6272, 0.0478], ["As", 0.6388, 0.3754, 0.0424], ["As", 0.8692, 0.1066, 0.0423], ["As", 0.6474, 0.8789, 0.0411], ["As", 0.8758, 0.6139, 0.0466], ["In", 0.001, 0.2361, 0.0035], ["In", 0.2311, 0.0172, 0.9934], ["In", 0.9943, 0.7343, 0.9992], ["In", 0.2593, 0.4764, 0.0103], ["In", 0.4934, 0.2639, 0.001], ["In", 0.8053, 0.9679, 0.9829], ["In", 0.5108, 0.7467, 0.0059], ["In", 0.7885, 0.4729, 0.9956], ["O", 0.616, 0.1917, 0.5695], ["O", 0.2751, 0.1912, 0.8711], ["O", 0.4169, 0.0484, 0.6676], ["O", 0.8179, 0.8159, 0.7383], ["O", 0.589, 0.4821, 0.8264], ["O", 0.9757, 0.928, 0.6898], ["Y", 0.0274, 0.5586, 0.8184], ["Y", 0.622, 0.8327, 0.5179], ["Y", 0.0327, 0.2296, 0.565], ["O", 0.7722, 0.3279, 0.8148], ["O", 0.1348, 0.0936, 0.7898], ["Ga", 0.5847, 0.9164, 0.9334], ["O", 0.624, 0.4674, 0.5683], ["O", 0.0284, 0.1604, 0.6279], ["O", 0.9178, 0.6024, 0.6406], ["O", 0.4538, 0.677, 0.8989], ["O", 0.3115, 0.1978, 0.7639], ["Y", 0.5342, 0.7768, 0.6143], ["Ga", 0.3174, 0.9499, 0.6464], ["O", 0.3658, 0.4278, 0.6583], ["O", 0.6678, 0.0278, 0.9503], ["Y", 0.8841, 0.7694, 0.6741], ["O", 0.603, 0.6631, 0.475], ["O", 0.7323, 0.9543, 0.5428], ["O", 0.1252, 0.1515, 0.5024], ["Y", 0.9873, 0.7974, 0.7674], ["O", 0.3475, 0.733, 0.7329], ["Ga", 0.3018, 0.5071, 0.785], ["O", 0.2471, 0.5422, 0.9512], ["O", 0.3478, 0.7964, 0.6471], ["Y", 0.6773, 0.2442, 0.7018], ["O", 0.5559, 0.2856, 0.7525], ["O", 0.4216, 0.8094, 0.5666], ["O", 0.7854, 0.6219, 0.7069], ["Y", 0.8771, 0.3024, 0.7586], ["O", 0.7109, 0.7259, 0.6398], ["Y", 0.1005, 0.5201, 0.7194], ["O", 0.1815, 0.5959, 0.7712], ["O", 0.508, 0.6094, 0.6408], ["Y", 0.2653, 0.7607, 0.7938], ["Ga", 0.862, 0.2469, 0.8481], ["Y", 0.1998, 0.4432, 0.6313], ["Y", 0.2264, 0.3796, 0.8755], ["O", 0.0656, 0.6365, 0.4774], ["O", 0.5912, 0.8771, 0.7104], ["O", 0.7979, 0.5312, 0.9386], ["O", 0.5554, 0.6092, 0.969], ["Y", 0.7339, 0.4593, 0.8644], ["O", 0.161, 0.5872, 0.5934], ["Ga", 0.8946, 0.0002, 0.8885], ["Y", 0.4992, 0.1454, 0.6134], ["Y", 0.7507, 0.9851, 0.7438], ["O", 0.1947, 0.9626, 0.679], ["O", 0.633, 0.6963, 0.5604], ["Ga", 0.8803, 0.9469, 0.5551], ["Ga", 0.3158, 0.2531, 0.5608], ["O", 0.2184, 0.3792, 0.7226], ["O", 0.7462, 0.4085, 0.7327], ["O", 0.0893, 0.3059, 0.9077], ["O", 0.037, 0.1987, 0.7216], ["Y", 0.5295, 0.4289, 0.6244], ["O", 0.2229, 0.4012, 0.8128], ["O", 0.8934, 0.3929, 0.4692], ["O", 0.879, 0.07, 0.9362], ["O", 0.0232, 0.6981, 0.7126], ["O", 0.0075, 0.4284, 0.7661], ["O", 0.2628, 0.9071, 0.8445], ["Y", 0.3524, 0.8546, 0.9047], ["O", 0.3988, 0.3896, 0.8935], ["Y", 0.5435, 0.3256, 0.5303], ["O", 0.1211, 0.1416, 0.9762], ["O", 0.4897, 0.9497, 0.5012], ["O", 0.9751, 0.8935, 0.5151], ["Y", 0.926, 0.7166, 0.5086], ["Ga", 0.5928, 0.6805, 0.923], ["O", 0.6805, 0.7985, 0.9326], ["Y", 0.3861, 0.5849, 0.6907], ["O", 0.9422, 0.9806, 0.7776], ["O", 0.7621, 0.1629, 0.7571], ["Y", 0.5324, 0.6496, 0.8373], ["O", 0.7863, 0.557, 0.5228], ["O", 0.6775, 0.6316, 0.8811], ["O", 0.7032, 0.49, 0.6458], ["O", 0.3918, 0.3936, 0.9856], ["O", 0.1181, 0.5274, 0.8805], ["O", 0.8353, 0.3175, 0.8956], ["O", 0.9101, 0.9106, 0.6052], ["O", 0.4634, 0.8552, 0.9593], ["Y", 0.187, 0.7738, 0.6935], ["O", 0.6281, 0.2312, 0.869], ["Y", 0.3459, 0.9511, 0.5408], ["Ga", 0.7774, 0.6772, 0.7582], ["Ga", 0.999, 0.0777, 0.8138], ["O", 0.0945, 0.7778, 0.6309], ["O", 0.8796, 0.8212, 0.968], ["Ga", 0.0302, 0.6524, 0.6081], ["O", 0.5589, 0.6059, 0.7162], ["O", 0.1912, 0.3095, 0.5824], ["O", 0.5584, 0.9558, 0.6204], ["O", 0.7793, 0.7946, 0.489], ["O", 0.8976, 0.5298, 0.8649], ["O", 0.3702, 0.616, 0.8142], ["Ga", 0.626, 0.5707, 0.5245], ["Y", 0.3873, 0.3033, 0.7185], ["O", 0.2305, 0.8114, 0.5229], ["O", 0.4374, 0.3208, 0.5841], ["O", 0.0412, 0.4015, 0.6652], ["O", 0.2119, 0.5939, 0.6755], ["Y", 0.7703, 0.6007, 0.5924], ["O", 0.8264, 0.0997, 0.8543], ["Y", 0.2507, 0.7543, 0.5887], ["O", 0.7256, 0.3138, 0.5101], ["O", 0.8978, 0.6484, 0.7882], ["Ga", 0.9986, 0.2506, 0.6708], ["O", 0.6438, 0.9966, 0.796], ["O", 0.4717, 0.1001, 0.8307], ["Y", 0.2967, 0.0849, 0.8167], ["O", 0.8545, 0.2837, 0.6845], ["O", 0.1994, 0.7581, 0.9094], ["Y", 0.8384, 0.7067, 0.9149], ["O", 0.5385, 0.2743, 0.6619], ["O", 0.3633, 0.1119, 0.5717], ["Y", 0.0575, 0.9676, 0.6309], ["Y", 0.4615, 0.2234, 0.8884], ["Ga", 0.1485, 0.6232, 0.9215], ["O", 0.517, 0.9314, 0.8841], ["O", 0.9154, 0.0983, 0.5379], ["Y", 0.8513, 0.4665, 0.6792], ["Ga", 0.5594, 0.9822, 0.6743], ["Y", 0.7302, 0.1299, 0.5303], ["O", 0.9109, 0.36, 0.977], ["O", 0.2347, 0.9392, 0.5982], ["O", 0.1552, 0.859, 0.753], ["O", 0.9135, 0.8524, 0.8825], ["O", 0.4096, 0.4685, 0.748], ["O", 0.6701, 0.0712, 0.6911], ["Y", 0.0987, 0.8535, 0.8689], ["O", 0.5129, 0.4843, 0.5023], ["O", 0.9793, 0.23, 0.8138], ["Y", 0.0883, 0.0199, 0.7289], ["O", 0.9259, 0.362, 0.5597], ["O", 0.0114, 0.6361, 0.9456], ["O", 0.6361, 0.1493, 0.4743], ["Y", 0.6338, 0.186, 0.8033], ["O", 0.3558, 0.2761, 0.508], ["Ga", 0.8384, 0.4126, 0.5205], ["Y", 0.5953, 0.4677, 0.7627], ["Y", 0.5184, 0.7665, 0.7484], ["Y", 0.4198, 0.5133, 0.938], ["Y", 0.7212, 0.1842, 0.9212], ["Y", 0.1379, 0.1358, 0.9115], ["Y", 0.9629, 0.4398, 0.9186], ["Ga", 0.6534, 0.619, 0.6736], ["O", 0.0401, 0.0347, 0.8669], ["O", 0.5536, 0.2323, 0.9446], ["O", 0.2515, 0.992, 0.9323], ["O", 0.9281, 0.6791, 0.569], ["O", 0.0875, 0.74, 0.8223], ["O", 0.6451, 0.67, 0.7839], ["Ga", 0.5321, 0.9559, 0.8293], ["O", 0.4679, 0.8286, 0.8087], ["Y", 0.1482, 0.2802, 0.7688]]}, "definitions": "The barrier for holes is the channel's valence edge less the insulator's, and that for electrons is the insulator's conduction edge less the channel's. By our own rule, the glass's valence edge passes over one filled level for every 20 anions, which in oxides usually puts it 0.2 to 0.7 eV under the highest, and with nitrogen can put it further. Its conduction edge passes over up to as many empty levels that are spread over fewer than ten atoms.", "run_times": ["r²SCAN and HSE06 on the channel's crystal in our DFT code (8 atoms): 52 s on 16 vCPUs (AMD EPYC).", "melt, quench and vibrations of the glass with PET-MAD, 6 runs (100 atoms): 1,458 to 2,044 s each on 4 vCPUs (AMD EPYC).", "r²SCAN relaxation of the glass in our DFT code, 6 runs (100 atoms): 153 to 437 s each on 16 vCPUs (AMD EPYC, Intel Xeon).", "levels of the glass in our DFT code, once with HSE06 and twice with dielectric-dependent PBE0, 6 runs (100 atoms): 248 to 917 s each on 16 vCPUs (AMD EPYC, Intel Xeon).", "melt and quench of the insulator on the channel with PET-MAD, 10 runs (250 atoms): 782 to 4,488 s each on 16 vCPUs (AMD EPYC, Intel Xeon).", "r²SCAN relaxation of the stack in our DFT code, 10 runs (250 atoms): 292 to 782 s each on 16 vCPUs (AMD EPYC, Intel Xeon)."]}